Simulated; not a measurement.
{"material": "amorphous SiO₂/largely crystalline HfO₂ with an oxide layer of Ac", "family": "dipole layers between amorphous silica and largely crystalline hafnia", "design": {"dopant": "Ac", "codopant": null, "share": 50}, "added_cations_1e14_per_cm2": {"Ac": 7.26}, "method": "Learned potentials made this structure. NEP89 quenched the two films, and PET-MAD relaxed them, and then, with every mass set to 25 u, melted the middle of the stack at 5000 K, held it at 3200 K for 4.5 ps, cooled it to 1400 K in 9 ps and then to 100 K, and relaxed it. r²SCAN at 500 eV (PAW, Γ point, dipole correction) then relaxed it for up to 12 steps, towards 0.12 eV/Å. Atoms tagged 0 stayed where the potentials put them, and those tagged 2 moved as one body. The undoped stacks' and crystalline oxides' values were calculated beforehand in the DFT code, with the same PAW files. A threshold shift is the vacuum step of a blank, which is the same stack with a layer of HfO₂, less this stack's.", "check_against_measurements": "This method missed its check: for six elements, differences between mean shifts were 0.32 V off, where 0.25 was allowed and predicting no change gives 0.44. That supports a large change's direction, and not its size. The other quantities are unchecked. No measured shift was compared for Ac.", "limits": "There is no silicon channel, gate metal or fixed charge, and the layer was put at the interface by hand. The potentials have no explicit long-range electrostatics. PET-MAD's energies favour large dipoles more than r²SCAN's do, so it probably exaggerates differences between layers. The slab's free faces can set its gap. The melt's height is fixed by an assumed volume for each oxide, which the added thickness mostly repeats.", "note": "This is one small glass. Its step scatters from glass to glass by 0.6 to 1.2 V, depending on the layer, so only the mean of many is a prediction. A state's shares are as the DFT code divides it among the atoms, and another division would give other shares.", "zero_of_the_shifts": "The blank only adds HfO₂ to HfO₂, which should shift nothing, yet its vacuum step lies 0.26 ± 0.05 V from that of the stack with no layer, for an unknown cause. So the zero of these shifts is unsure by about that much, and those from the blank were mostly more negative than the measured ones.", "threshold_shift_of_all_cells_V": {"mean": -0.705, "standard_error": 0.076, "cells": 128, "mean_from_the_stack_with_no_layer": -0.44}, "r2SCAN": {"vacuum_step_hafnia_less_silica_eV": -0.54, "slab_gap_eV": 4.078, "highest_filled_state_shares": {"O": 0.92, "Si": 0.0, "Hf": 0.02, "Ac": 0.06}, "lowest_empty_state_shares": {"O": 0.58, "Si": 0.05, "Hf": 0.2, "Ac": 0.17}, "threshold_shift_V": -0.825, "largest_force_left_eV_per_angstrom": 1.512, "dopants": {"Ac": {"effective_coordination_number": 5.51, "oxygen_bond_angstrom": 2.527, "share_of_its_oxygens_on_Si": 0.42, "share_of_its_oxygens_on_Hf": 0.55}}, "Si_O_Si_bridges": 42, "oxygens_on_one_Si": 12, "O_O_bonds": 0}, "structure_from_the_learned_potentials": {"cell_angstrom": [10.5, 10.5, 30.0], "elements": "O O O O O Si Si O Si Si Si Si O O O O O O Si O O O Si O Si Si O Si Si O O O O O O Si O O O O Si O O O O Si Si Si O O O Si Si Si O O O O O O O Si O O O Si O O Si Si O O Hf O O O Hf Hf O O O O Hf O O Hf O O Hf O Hf O O O Hf O O O O O Hf Hf O O O O O O O Hf O O O O O O O Hf Hf Hf Hf O O O O O Hf O O Hf Hf O O Hf Hf O O Hf Hf O Hf Hf O O Ac Ac Ac O O O O O Ac O Ac Ac O O O Ac Ac O O O", "tags": "00011101110100101100001110110011101000110001010010101100001001111000111112211211212111211122221112222112222221121112112221112222221211211211122111111111111111111111", "positions_angstrom": [[0.65, 7.372, 8.787], [7.923, 1.244, 9.016], [8.606, 9.774, 6.003], [1.347, 2.838, 10.832], [2.666, 0.708, 11.297], [6.763, 5.472, 9.845], [7.054, 9.508, 6.446], [6.732, 6.32, 11.239], [8.22, 2.838, 9.371], [5.753, 7.167, 12.234], [3.577, 5.791, 7.378], [3.99, 6.691, 14.448], [9.646, 9.429, 8.311], [1.666, 3.479, 5.451], [9.595, 7.562, 10.575], [0.365, 2.667, 7.549], [8.733, 1.266, 18.756], [1.542, 6.801, 11.246], [6.63, 6.561, 7.181], [2.725, 1.775, 7.073], [2.504, 6.864, 6.779], [7.392, 6.573, 8.626], [3.744, 4.394, 9.781], [3.46, 2.783, 9.588], [1.499, 10.201, 11.932], [6.426, 0.661, 8.754], [5.67, 0.581, 10.154], [10.461, 3.609, 11.093], [10.016, 9.482, 6.743], [9.395, 3.806, 5.678], [9.492, 2.601, 10.31], [10.448, 5.049, 10.25], [8.84, 9.943, 11.029], [0.58, 0.2, 6.56], [8.328, 9.006, 18.879], [1.262, 1.297, 7.562], [8.175, 3.65, 7.991], [7.003, 2.709, 5.752], [0.209, 0.492, 12.644], [5.281, 4.834, 9.522], [0.353, 3.848, 6.403], [1.536, 0.612, 8.991], [5.041, 6.431, 7.47], [8.135, 0.828, 13.226], [3.737, 4.37, 6.632], [3.018, 6.348, 11.781], [5.783, 1.675, 6.061], [3.136, 2.977, 6.067], [7.511, 4.071, 10.244], [4.432, 2.27, 5.334], [3.672, 5.795, 15.73], [7.929, 3.869, 6.405], [0.346, 6.594, 10.145], [2.271, 1.739, 10.096], [6.676, 9.743, 8.019], [6.801, 7.912, 6.276], [5.627, 1.62, 7.696], [6.175, 0.134, 5.62], [3.318, 4.839, 11.282], [0.434, 5.36, 7.019], [0.163, 8.031, 6.326], [9.828, 9.153, 9.975], [0.802, 9.416, 10.676], [5.373, 6.291, 13.609], [6.347, 8.57, 12.641], [0.928, 6.899, 7.232], [2.892, 5.455, 8.81], [7.207, 5.324, 6.294], [9.192, 10.27, 12.632], [10.111, 1.35, 17.76], [10.136, 3.935, 12.632], [2.787, 6.34, 13.376], [9.979, 7.71, 19.264], [1.506, 0.092, 22.653], [10.25, 8.197, 24.663], [9.594, 5.106, 15.113], [6.715, 7.704, 19.362], [3.254, 1.509, 23.136], [5.235, 3.787, 18.965], [10.221, 6.555, 21.033], [6.755, 0.139, 24.608], [2.196, 4.727, 18.498], [10.252, 6.757, 23.139], [3.349, 6.526, 20.972], [9.984, 0.257, 16.525], [8.532, 10.445, 20.511], [5.002, 7.872, 22.849], [3.224, 1.216, 20.931], [1.57, 5.205, 20.44], [6.699, 9.211, 20.758], [5.003, 9.345, 24.238], [8.514, 5.344, 22.654], [3.253, 0.14, 24.609], [8.5, 7.87, 22.852], [4.893, 8.965, 16.725], [10.181, 1.216, 21.077], [4.18, 8.237, 14.911], [6.749, 8.198, 24.666], [5.002, 2.623, 22.846], [6.754, 5.388, 24.608], [5.003, 4.095, 24.237], [1.377, 0.183, 20.593], [6.669, 6.421, 20.989], [10.256, 5.388, 24.613], [3.253, 5.39, 24.611], [3.254, 8.2, 24.664], [8.514, 0.092, 22.654], [1.505, 5.342, 22.654], [10.255, 0.138, 24.611], [8.737, 5.059, 20.613], [6.83, 1.215, 20.844], [8.503, 2.621, 22.851], [3.21, 3.999, 20.753], [7.276, 3.799, 20.297], [6.413, 10.257, 16.237], [1.502, 7.87, 22.853], [10.408, 4.124, 20.14], [5.346, 1.576, 16.021], [3.251, 6.76, 23.138], [6.75, 6.759, 23.139], [1.503, 9.345, 24.239], [5.21, 1.125, 18.833], [2.994, 8.198, 17.303], [4.154, 3.075, 16.569], [5.008, 0.096, 22.653], [10.255, 2.948, 24.66], [8.503, 9.344, 24.238], [6.751, 2.949, 24.662], [1.506, 2.62, 22.849], [1.505, 4.094, 24.238], [4.92, 5.057, 20.577], [3.255, 2.948, 24.663], [5.608, 1.893, 14.168], [4.982, 10.415, 20.459], [6.752, 1.511, 23.138], [6.916, 2.734, 16.94], [8.406, 6.363, 19.057], [8.506, 4.094, 24.238], [6.812, 2.366, 19.016], [3.006, 9.345, 20.306], [3.303, 7.712, 19.238], [10.254, 1.507, 23.137], [5.004, 5.345, 22.652], [1.403, 6.977, 19.194], [1.062, 5.772, 16.698], [5.566, 4.993, 16.9], [3.041, 2.564, 18.647], [4.976, 6.402, 18.984], [0.914, 7.414, 14.946], [2.23, 9.394, 13.076], [0.961, 0.949, 18.655], [4.282, 7.306, 11.449], [10.122, 6.592, 13.304], [10.282, 2.764, 16.967], [5.666, 0.305, 12.418], [1.759, 9.51, 15.426], [5.05, 8.969, 18.856], [9.296, 8.946, 13.606], [6.457, 7.585, 17.066], [8.41, 8.922, 16.162], [9.154, 2.864, 14.79], [10.365, 9.306, 20.421], [10.197, 7.726, 17.292], [3.82, 0.192, 16.276]]}, "structure_after_r2SCAN": {"cell_angstrom": [10.5, 10.5, 30.0], "elements": "O O O O O Si Si O Si Si Si Si O O O O O O Si O O O Si O Si Si O Si Si O O O O O O Si O O O O Si O O O O Si Si Si O O O Si Si Si O O O O O O O Si O O O Si O O Si Si O O Hf O O O Hf Hf O O O O Hf O O Hf O O Hf O Hf O O O Hf O O O O O Hf Hf O O O O O O O Hf O O O O O O O Hf Hf Hf Hf O O O O O Hf O O Hf Hf O O Hf Hf O O Hf Hf O Hf Hf O O Ac Ac Ac O O O O O Ac O Ac Ac O O O Ac Ac O O O", "tags": "00011101110100101100001110110011101000110001010010101100001001111000111112211211212111211122221112222112222221121112112221112222221211211211122111111111111111111111", "positions_angstrom": [[0.65, 7.372, 8.787], [7.923, 1.244, 9.016], [8.606, 9.774, 6.003], [1.361, 2.854, 10.922], [2.635, 0.697, 11.276], [6.78, 5.423, 9.819], [7.054, 9.508, 6.446], [6.787, 6.221, 11.241], [8.25, 2.815, 9.357], [5.826, 7.106, 12.239], [3.577, 5.791, 7.378], [4.074, 6.78, 14.398], [9.646, 9.429, 8.311], [1.666, 3.479, 5.451], [9.6, 7.527, 10.559], [0.365, 2.667, 7.549], [8.482, 1.416, 18.448], [1.665, 6.905, 11.169], [6.63, 6.561, 7.181], [2.725, 1.775, 7.073], [2.504, 6.864, 6.779], [7.392, 6.573, 8.626], [3.749, 4.418, 9.804], [3.423, 2.817, 9.596], [1.464, 10.145, 11.842], [6.426, 0.661, 8.754], [5.664, 0.555, 10.149], [10.442, 3.576, 11.162], [10.016, 9.482, 6.743], [9.395, 3.806, 5.678], [9.586, 2.612, 10.192], [10.487, 5.084, 10.442], [8.795, 9.89, 10.914], [0.58, 0.2, 6.56], [8.143, 9.135, 18.515], [1.262, 1.297, 7.562], [8.175, 3.65, 7.991], [7.003, 2.709, 5.752], [0.158, 0.436, 12.505], [5.299, 4.802, 9.487], [0.353, 3.848, 6.403], [1.536, 0.612, 8.991], [5.041, 6.431, 7.47], [8.025, 0.606, 13.115], [3.737, 4.37, 6.632], [3.061, 6.433, 11.797], [5.783, 1.675, 6.061], [3.136, 2.977, 6.067], [7.537, 4.029, 10.248], [4.432, 2.27, 5.334], [3.826, 6.113, 15.793], [7.929, 3.869, 6.405], [0.421, 6.622, 10.202], [2.25, 1.761, 10.118], [6.676, 9.743, 8.019], [6.801, 7.912, 6.276], [5.627, 1.62, 7.696], [6.175, 0.134, 5.62], [3.378, 4.914, 11.293], [0.434, 5.36, 7.019], [0.163, 8.031, 6.326], [9.822, 9.107, 9.936], [0.804, 9.389, 10.56], [5.455, 6.239, 13.599], [6.571, 8.423, 12.657], [0.928, 6.899, 7.232], [2.892, 5.455, 8.81], [7.207, 5.324, 6.294], [9.164, 10.176, 12.5], [9.807, 1.521, 17.398], [9.882, 3.785, 12.643], [2.859, 6.419, 13.381], [9.819, 7.902, 18.857], [1.282, 0.215, 22.222], [10.027, 8.32, 24.232], [8.143, 5.106, 14.971], [6.5, 7.886, 18.927], [3.03, 1.632, 22.705], [5.065, 3.897, 18.464], [9.93, 6.742, 20.608], [6.531, 0.262, 24.177], [1.577, 4.619, 18.038], [10.028, 6.88, 22.708], [3.112, 6.635, 20.561], [9.564, 0.52, 16.112], [8.325, 10.58, 20.105], [4.778, 7.995, 22.418], [3.019, 1.358, 20.484], [1.35, 5.257, 19.987], [6.478, 9.394, 20.338], [4.779, 9.468, 23.807], [8.29, 5.466, 22.223], [3.029, 0.262, 24.178], [8.276, 7.992, 22.421], [4.61, 9.2, 16.365], [9.967, 1.35, 20.672], [4.201, 8.401, 14.527], [6.525, 8.321, 24.235], [4.778, 2.746, 22.415], [6.53, 5.511, 24.177], [4.779, 4.217, 23.806], [1.179, 0.368, 20.14], [6.524, 6.612, 20.564], [10.032, 5.511, 24.182], [3.029, 5.513, 24.18], [3.03, 8.322, 24.233], [8.29, 0.215, 22.223], [1.281, 5.465, 22.223], [10.031, 0.26, 24.18], [8.464, 5.238, 20.183], [6.584, 1.38, 20.471], [8.279, 2.743, 22.42], [3.034, 4.14, 20.171], [6.908, 4.021, 19.988], [6.157, 10.383, 15.724], [1.278, 7.993, 22.422], [10.099, 4.25, 19.851], [5.137, 1.738, 15.633], [3.027, 6.882, 22.707], [6.526, 6.882, 22.708], [1.279, 9.467, 23.808], [5.029, 1.21, 18.392], [2.776, 8.398, 16.94], [4.082, 3.31, 16.026], [4.784, 0.219, 22.222], [10.031, 3.07, 24.23], [8.279, 9.466, 23.807], [6.527, 3.072, 24.231], [1.282, 2.743, 22.418], [1.281, 4.216, 23.807], [4.789, 5.141, 20.1], [3.031, 3.071, 24.232], [5.894, 2.086, 13.853], [4.725, 10.545, 20.035], [6.528, 1.633, 22.707], [6.766, 2.696, 16.59], [8.266, 6.452, 18.506], [8.282, 4.217, 23.807], [6.564, 2.501, 18.679], [2.743, 9.458, 19.863], [3.072, 7.793, 18.816], [10.03, 1.63, 22.706], [4.78, 5.468, 22.221], [1.191, 7.003, 18.766], [-0.174, 5.413, 16.549], [5.838, 5.17, 16.437], [2.891, 2.719, 18.038], [4.797, 6.522, 18.605], [0.354, 6.588, 14.452], [2.22, 9.319, 12.932], [0.699, 1.141, 18.22], [4.388, 7.344, 11.451], [8.968, 6.338, 13.057], [9.843, 2.979, 16.666], [5.531, 0.112, 12.44], [1.233, 8.842, 15.098], [4.805, 9.087, 18.497], [9.398, 8.884, 13.468], [6.287, 7.81, 16.771], [8.098, 9.091, 15.758], [8.318, 2.636, 14.576], [10.189, 9.474, 19.997], [10.109, 8.081, 16.873], [3.596, 0.402, 15.915]]}, "run_times": ["melt and quench of 2 cells with the learned potential PET-MAD, 64 runs (164 atoms): 2,915 to 5,634 s each on 4 vCPUs (AMD EPYC, Intel Xeon).", "r²SCAN relaxation, 128 runs (164 atoms): 361 to 2,056 s each on 16 vCPUs (AMD EPYC, Intel Xeon).", "HSE06 single point, 4 runs (164 atoms): 862 to 1,192 s each on 16 vCPUs (AMD EPYC)."]}